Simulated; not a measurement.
{"material": "Fm-3m MgO(100) on P6₃/mmc Co(0001)", "what": "A dielectric film's permittivity, and the inverse capacitance of its ideal interface, calculated in r²SCAN+rVV10", "check_against_measurements": "The interface capacitance from this method failed its check against measurements, so it is only an ideal, abrupt interface's and shouldn't be taken for a real device's. On six measured capacitors it did worse than guessing, being about 60 m²/F too low for two of amorphous Al₂O₃, for which sapphire stood in, and from 7 too low to 9 too high for the others. The permittivities were far better than guessing, but also missed the bars that were set beforehand: the static one through a few crystals with soft modes, and the electronic one narrowly.", "cell": {"method": "Both lattices are from r²SCAN+rVV10 in VASP, and the electrode is strained to fit the film. This is the pair's smallest fit, whose faces needn't be those that would grow. The learned potential PET-MAD, with D3's dispersion, relaxed 32 placings and chose the endings and how the two lie. The potential has no spin, so it held the electrode rigid, with stand-ins for any Fe or Co. r²SCAN+rVV10 in our DFT code then relaxed the stack to 0.01 eV/Å, within any symmetry that it nearly had, and with the electrode's last 3 Å held where that potential left it. In DFT the electrode started as a ferromagnet. It wasn't searched for unstable modes, and nothing tests whether the two would react.", "film": {"bulk_lattice_lengths_A": [4.185, 4.185, 4.185], "atoms": 66, "thickness_between_outer_atoms_A": 21.1, "plane_at_the_interface_before_relaxing": "3 Mg and 3 O"}, "electrode": {"bulk_lattice_lengths_A": [2.466, 2.466, 4.003], "atoms": 30, "thickness_between_outer_atoms_A": 10.4, "plane_at_the_interface_before_relaxing": "5 Co", "strain_in_the_plane": "+1.8% and −2.0%"}, "shortest_distance_across": "2.18 Å, from the electrode's Co to the film's O"}, "definitions": "The permittivity is along the film's normal. For a film of thickness t, 1/C per area is t/(ε ε₀) plus this one interface's inverse capacitance, and a capacitor's other interface adds its own. t counts from where the film would begin if all its atoms had the density of its middle, and each Å by which that plane is moved into the film adds 11.29/ε m²/F. A negative value only means that the film acts thinner than t. The added oxide thickness is the same quantity in Å of SiO₂. The electrode's imperfect screening is included. A small part of that, the Fermi level's rise within its bands, was worked out from its levels outside the program. Here t counts from 1.18 Å above the electrode's highest atom. Our DFT code's own output counts t from the input's dielectric_boundary, midway between the two sides, and lacks that small part, so it prints another value.", "with_relaxed_ions": {"method": "r²SCAN+rVV10, on 7×4 k-points with 0.15 eV of Gaussian smearing. A charged sheet over the film draws in 3×10¹² electrons per cm², and the values come from a straight line through the potential's change in the film. The ions relax in its field, at 0 K, with the film free along its normal and in shear but clamped in its plane. Constant forces cancel those that the first relaxation left.", "program": "Our DFT code (PAW, 500 eV)", "known_error": "The permittivity was a median of 4% from measurements at room temperature, on 39 crystals, but four of the five measured above 30 came out 18 to 110% too high. The inverse capacitance failed its check, and in trials on about 40 stacks a thicker film, a tighter relaxation or an electrode's finer k-mesh moved it by up to 0.8 m²/F, but for one that then fell into another structure.", "moment_of_the_cell_bohr_magnetons": 53.4, "errors_from_the_lines_bend_and_any_leak_alone": {"permittivity": 0.002, "inverse_capacitance_m2_per_F": 0.002}, "static_permittivity": 9.81, "inverse_interface_capacitance_m2_per_F": -1.5, "added_oxide_thickness_A": -0.5}, "with_frozen_ions": {"method": "r²SCAN+rVV10, on 7×4 k-points with 0.15 eV of Gaussian smearing. A charged sheet over the film draws in 3×10¹² electrons per cm², and the values come from a straight line through the potential's change in the film. The ions are frozen.", "program": "Our DFT code (PAW, 500 eV)", "known_error": "The permittivity was 5% too high on average, against 36 measured crystals. This inverse capacitance wasn't compared with measurements. A k-mesh twice as fine moved it by up to 0.3 m²/F on ten electrodes. VASP repeated it within 0.5 on five of the six stacks that had a value in both codes.", "moment_of_the_cell_bohr_magnetons": 53.4, "errors_from_the_lines_bend_and_any_leak_alone": {"permittivity": 0.003, "inverse_capacitance_m2_per_F": 0.04}, "electronic_permittivity": 3.02, "inverse_interface_capacitance_m2_per_F": -1.3, "added_oxide_thickness_A": -0.4}, "bulk_crystal": {"method": "The dielectric response of the film's bulk crystal in r²SCAN+rVV10, along the film's normal, at 0 K and in a fixed cell", "program": "our DFT code", "known_error": "Against measurements, the electronic value was 5% too high on average (41 crystals). The static one was a median of 5% off (43), but up to 60% too high where a mode is soft, and over three times too high in rutile.", "pressure_at_this_lattice_GPa": 1.3, "static_permittivity": 9.38, "electronic_permittivity": 3.01}, "structure": {"about": "As relaxed above. The first 66 atoms are the film's.", "cell_in_the_plane_A": [[2.959, 2.959], [-5.918, 2.959]], "symbols": "Mg O Mg O Mg O Mg O Mg O Mg O Mg O Mg O Mg O Mg O Mg O Mg O Mg O Mg O Mg O Mg O Mg O Mg O Mg O Mg O Mg O Mg O Mg O Mg O Mg O Mg O Mg O Mg O Mg O Mg O Mg O Mg O Mg O Co Co Co Co Co Co Co Co Co Co Co Co Co Co Co Co Co Co Co Co Co Co Co Co Co Co Co Co Co Co", "positions_A": "-2.61 3.29 39.61; -1.13 4.77 39.65; -1.13 4.77 37.53; 0.35 3.29 37.53; -2.61 3.29 35.43; -1.13 4.77 35.43; -1.13 4.77 33.33; -2.61 3.29 33.33; -2.61 3.29 31.23; -1.13 4.77 31.23; -1.13 4.77 29.13; -2.61 6.25 29.13; -2.61 3.29 27.02; -1.13 4.77 27.02; -1.13 4.77 24.92; 0.35 3.29 24.92; -2.61 3.29 22.82; -1.13 4.77 22.82; -1.13 4.77 20.72; -2.61 3.28 20.72; -2.62 3.30 18.61; -1.12 4.76 18.64; 3.31 3.29 39.61; 1.83 1.81 39.65; 1.83 1.81 37.53; -2.61 3.29 37.53; 3.31 3.29 35.43; 1.83 1.81 35.43; 1.83 1.81 33.33; 0.35 0.33 33.33; -2.61 6.25 31.23; 1.83 1.81 31.23; 1.83 1.81 29.13; 0.35 3.29 29.13; 0.35 0.33 27.02; 1.83 1.81 27.02; 1.83 1.81 24.92; -2.61 3.29 24.92; -2.61 6.25 22.82; -4.09 4.77 22.82; 1.82 1.81 20.72; -5.58 3.29 20.72; 3.31 3.28 18.61; 1.82 1.82 18.64; 0.35 3.29 39.61; -1.13 1.81 39.65; -1.13 1.81 37.53; 3.31 3.29 37.53; 0.35 3.29 35.43; -1.13 1.81 35.43; -1.13 1.81 33.33; 0.35 3.29 33.33; 0.35 3.29 31.23; -1.13 1.81 31.23; -1.13 1.81 29.13; -2.61 3.29 29.13; 0.35 3.29 27.02; -1.13 1.81 27.02; -1.13 1.81 24.92; -2.61 6.25 24.92; 0.35 3.29 22.82; -1.13 1.81 22.82; -1.13 1.81 20.73; 0.34 3.29 20.72; 0.34 3.29 18.62; -1.14 1.81 18.57; 0.29 1.45 6.00; -1.09 1.84 8.00; 0.23 1.40 10.05; -1.13 1.81 12.01; 0.17 1.41 14.10; -1.14 1.80 16.39; -1.49 3.23 6.00; -2.87 3.62 8.00; -1.54 3.17 10.05; -2.87 3.60 12.01; -1.53 3.11 14.10; -2.94 3.57 15.85; 0.88 3.82 6.00; -0.50 4.21 8.00; 0.83 3.76 10.05; -0.52 4.18 12.03; 0.82 3.76 14.19; -0.60 4.20 16.06; -3.26 5.00 6.00; 1.27 2.44 8.00; -3.33 4.94 10.06; 1.24 2.42 12.03; -3.39 4.91 14.00; 1.26 2.34 16.06; -3.85 2.63 6.00; -5.24 3.03 8.00; -3.91 2.57 10.06; -5.25 3.03 12.01; -3.95 2.51 14.00; -5.29 2.96 15.85"}, "run_times": ["structure search with the learned potential PET-MAD and D3 (96 atoms): 82 s on 16 vCPUs (AMD EPYC).", "r²SCAN+rVV10 relaxation of the stack in our DFT code (96 atoms): 1,065 s on 16 vCPUs (AMD EPYC).", "r²SCAN+rVV10 gating of the stack with frozen ions in our DFT code (96 atoms): 654 s on 32 vCPUs (AMD EPYC).", "r²SCAN+rVV10 gating of the stack with relaxed ions in our DFT code (96 atoms): 3,202 s on 60 vCPUs (Intel Xeon).", "r²SCAN+rVV10 dielectric response of the bulk crystal in our DFT code (2 atoms): 12 s on 16 vCPUs (AMD EPYC)."]}